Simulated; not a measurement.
{"formula": "HoMnGe", "space_group": "Pnma", "property": "magnetic ground state among collinear orders", "method": {"name": "r²SCAN", "program": "our DFT code", "known_error": "On metals of V to Ni other than oxides and halides in our tests, it told rightly whether a magnet has a net moment or is an antiferromagnet in 82 of 96, made strong magnets' net moments 14% too large on average, and gave moments to 13 of 22 that have no magnetic order. Its competing phases and elements may have used one too. Put on one zero, their energies agreed within 0.13 meV per atom in nine of ten, but about one magnetic run in fifty ended in another state."}, "notes": ["The moments are spins alone, and a site's is that within a sphere whose radius is about 0.4 of its atom's shortest bond.", "Ho is calculated as trivalent, with its 4f electrons held in the core, so their moment and levels are left out. Its PAW file is pslibrary's, regenerated with an added f projector that was set by agreement with VASP.", "r²SCAN can give a metal moments that are too large, or that the real one lacks, and can choose the wrong order.", "r²SCAN's large moments on Mn made several metals' volumes over 5% too large in our tests."], "caution": "Some of these results are doubtful; see the notes after them.", "values": {"magnetic_order_without_4f_moments": "antiferromagnetic", "kind_of_order_is_decided_in_this_method": true, "net_moment_without_4f_moments_μB_per_formula_unit": 0.0, "site_moments_without_4f_moments_μB": {"Ho": [0.07, -0.07], "Mn": [3.76, -3.76]}, "list_of_orders": [{"order": "spins opposed in all of the Mn–Mn pairs at 2.92 Å and half at 4.78 Å", "energy_meV_per_magnetic_atom": -54}, {"order": "the ground state's order (spins opposed in all of the Mn–Mn pairs at 2.92 Å and none at 4.78 Å)", "energy_meV_per_magnetic_atom": -47}, {"order": "spins opposed in half of the Mn–Mn pairs at 2.92 Å and half at 4.78 Å", "energy_meV_per_magnetic_atom": -37}, {"order": "spins opposed in none of the Mn–Mn pairs at 2.92 Å and half at 4.78 Å", "energy_meV_per_magnetic_atom": -36}, {"order": "parallel spins", "energy_meV_per_magnetic_atom": 0}]}, "structure": {"cell": {"a": 6.995, "b": 4.121, "c": 8.119}, "sites": [["Ho", "4c", 0.0236, 0.25, 0.1816], ["Mn", "4c", 0.1423, 0.25, 0.5618], ["Ge", "4c", 0.2723, 0.25, 0.8809]], "relaxed_in": "r²SCAN", "starting_structure": "a measured one from the Crystallography Open Database"}, "ground_state": {"method": "r²SCAN", "program": "our DFT code", "energy_above_hull_meV_per_atom": 0}, "notes_on_the_results": {"notes": ["By their coarse meshes of k-points, the list's energies can be several meV off.", "Spins are opposed in all of the Mn–Mn pairs at 3.04 Å and in none at 4.12 Å. The spins form alternating (010) layers, 2.1 Å apart.", "This is the lowest state found from 12 collinear starts. The list's distances and energies, per Mn, are from rougher runs with fewer k-points, on the structure relaxed from parallel spins. With the two compared states relaxed and with the full k-points, this state lies 78 meV per Mn below parallel spins. The order that is lowest in the list ends 3.0 meV per Mn above this one. The list leaves out further states, from −34 up.", "By our own fit to the orders' energies, the couplings compete. So a non-collinear order, which this search leaves out, may be lower."]}}